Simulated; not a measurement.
{"formula": "Ru2TiSn", "space_group": "Fm-3m", "property": "point defect", "of": {"defect": "As on Sn's site"}, "method": {"name": "HSE06 supercell at one k-point, with the atoms held where r²SCAN left them after a search in PBEsol, and corrected for its size", "program": "VASP 6.6.1, with our DFT code for the band gap and the permittivities, and pydefect 0.10.1 for the correction"}, "notes": ["Only the nearest neighbours are listed, so longer bonds may be left out.", "A shallow level's depth isn't the hybrid's own, since the model takes its mass and permittivity from the study in r²SCAN.", "The remaining notes are on the crystal's structure and ground state.", "In an intermetallic compound, boride, carbide or silicide of a transition metal, the gap in r²SCAN can be too wide as well as too narrow."], "caution": "Some of these results are doubtful; see the notes after them.", "structure": {"cell": {"a": 6.252}, "sites": [["Ru", "8c", 0.25, 0.25, 0.25], ["Ti", "4a", 0, 0, 0], ["Sn", "4b", 0.5, 0.5, 0.5]], "relaxed_in": "r²SCAN", "starting_structure": "a calculated one from the Materials Cloud three-dimensional crystals database, as copied in the data set Massive Atomic Diversity"}, "values": {"host_band_gap_eV": 0.67, "stable_charges": [1, 0], "further_charges_may_be_stable": true, "transition_levels": [{"charges": "+1/0", "above_valence_band_eV": 0.67, "below_conduction_band_eV": 0.0, "kind": "shallow donor"}]}, "ground_state": {"method": "r²SCAN", "program": "our DFT code", "energy_above_hull_meV_per_atom": 0, "magnetic_order": "none"}, "notes_on_the_results": {"notes": ["Charges from +1 to −1 were calculated, in a supercell of 52 atoms whose images lie 9.9 Å apart. There, at one mean-value k-point, away from Γ, VASP relaxed ten defect structures with PBEsol, and then, with r²SCAN, the best at each charge that the defect held. A relaxation stops, often at its first step in the second functional, once it is predicted to gain under 4 meV more in the first or 8 meV in the second, and that gain is counted. One that runs out of steps may have up to 50 meV left. The size correction (after Kumagai and Oba) uses a static permittivity of 58, from our DFT code's perturbation theory with r²SCAN. That functional gives this crystal a direct gap of only 0.23 eV, so the permittivity is a rough one, from a coarse k-mesh that avoids the points of high symmetry.", "VASP then ran HSE06 on two of the defect's structures and on the perfect cell, with the atoms held. Those are the states that were stable in r²SCAN or might become so, and the hybrid hasn't tested any other charge. The valence-band top is the perfect cell's highest level, moved by r²SCAN's step from its k-point to the true top, and the gap of 0.7 eV is HSE06's by our DFT code. These values leave out spin–orbit coupling, which hardly changes the ground state's gap.", "As the Fermi level rises through the gap, the defect's charge goes from +1 to 0. (+1/0) is shallow: no deeper state of its electron was found, and a hydrogen-like model with a calculated band mass of 0.69 free-electron masses binds it by under 0.01 eV. No negative state was found to be stable in the gap.", "Counting from the valence-band top, the study from r²SCAN's energies, in the same gap, has (+1/0) shallow, under 0.01 eV from the conduction-band bottom by a hydrogen-like model.", "At a charge of +1, it has 8 Ru at 2.63 Å and 6 Ti at 3.13 Å, where Sn had 8 Ru at 2.71 Å and 6 Ti at 3.13 Å.", "In HSE06 some of the charge is in a band at a charge of 0, so that state is left out.", "This method can miss carriers that trap themselves on low-spin Co in its oxides, so it may miss one on Ru here, and a shallow level may in truth be deep. At a charge of −1 the extra electrons spread widely from each of the search's usual starting structures that settled in PBEsol, whose conduction band lies too low. So four distorted starting structures were relaxed again at a k-point where that band lies 0.22 eV higher. None gave a settled structure with those electrons localised in the gap. A DX centre isn't ruled out.", "These further numbers aren't settled. A state at a charge of 0 isn't counted, since some of the charge is in a band. If it is counted, then by HSE06's own states, at +1 and 0, (+1/0) lies 0.03 eV below the conduction-band bottom. The energy of so spread an electron depends on the cell. At its one k-point, the perfect crystal's lowest empty level lies 0.24 eV above the conduction-band bottom, and the electron gains up to 0.16 eV by exchange with itself."], "on_the_method": {"known_error": "Twenty donors' levels were 0.13 eV from measured ones on average, but the eight deeper than 0.1 eV were 0.3 off and the worst 1.2."}}, "run_times": {"this_property": ["Our DFT code, r²SCAN single point (4 atoms, 5×5×5 k-mesh): 4 s on 4 vCPUs (Intel Xeon Platinum 8259CL).", "Our DFT code, HSE06 single point (4 atoms, 6×6×6 k-mesh): 9 s on 16 vCPUs (AMD EPYC).", "Our DFT code, HSE06 single point with band energies (4 atoms, 6×6×6 k-mesh, bands at 2 k-points): 22 s on 16 vCPUs (AMD EPYC).", "Our DFT code, r²SCAN single point with band energies (4 atoms, 7×7×7 k-mesh, bands at 4 k-points): 4 s on 4 vCPUs (AMD EPYC).", "Our DFT code, r²SCAN DFPT permittivity and Born charges with their ground state (4 atoms, 5×5×5 k-mesh): 42 s on 4 vCPUs (AMD EPYC).", "Our DFT code, r²SCAN DFPT Γ-point phonons with their ground state (4 atoms, 5×5×5 k-mesh): 69 s on 4 vCPUs (AMD EPYC).", "pydefect, finite-size charge corrections, 10 runs: 2 to 3 s each on 4 vCPUs (AMD EPYC), summing to 25 s.", "Its runs, timed or not, include those on the perfect crystal, and the semilocal search for the defect's structures."]}}